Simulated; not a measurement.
{"formula": "CuScCl4", "space_group": "C2/c", "property": "spin–orbit splittings at the band edges", "method": {"name": "r²SCAN with spin–orbit coupling", "program": "dft", "known_error": "In our tests on 11 semiconductors with no atom heavier than tellurium, r²SCAN's split-off energies were typically 5% under the measured ones (in Carrier and Wei, arXiv:cond-mat/0403409), while its gaps are usually too narrow, and its spin splittings have had only one test against measurement (Sakano et al., arXiv:1205.3005)."}, "notes": ["The bands, and so the gap, were made self-consistent with spin–orbit coupling, with no atom moved.", "The crystal has an inversion, which with time reversal keeps every level twofold, so no band's spins are split.", "Coordinates of k are in the reciprocal axes of the conventional cell.", "The remaining notes are on the crystal's structure and ground state.", "r²SCAN binds monovalent Cu in halides too weakly against divalent Cu and the metal, by 0.3 to 0.5 eV for each Cu atom in our tests against measurement. So it makes the real CuCl, CuBr and CuI unstable, and halides with less Cu too stable.", "r²SCAN+rVV10 puts Cu's and Ag's filled d levels too high, so such a compound's gap is typically 1 to 2 eV too narrow, and can close."], "values": {"r²SCAN_gap_without_the_coupling_eV": 1.84, "r²SCAN_gap_with_the_coupling_eV": 1.82, "valence_top_at": "near k = (0.42, 1, −0.19)", "conduction_bottom_at": "Γ", "valence_spin_splitting_meV": 0, "valence_spin_splitting_coefficient_α_eV_Å": 0, "conduction_spin_splitting_meV": 0, "conduction_spin_splitting_coefficient_α_eV_Å": 0}, "structure": {"cell": {"a": 7.591, "b": 14.937, "c": 6.212, "beta": 127.94}, "sites": [["Cu", "4e", 0, 0.1584, 0.25], ["Sc", "4e", 0, 0.5691, 0.25], ["Cl", "8f", 0.2232, 0.3136, 0.7491], ["Cl", "8f", 0.2398, 0.4477, 0.2565]], "relaxed_in": "r²SCAN+rVV10", "starting_structure": "a calculated one from the Alexandria database"}, "ground_state": {"method": "r²SCAN+rVV10", "program": "dft", "energy_above_hull_meV_per_atom": 58, "magnetic_order": "none"}, "notes_on_the_results": {"notes": ["Without the coupling, neither edge is a threefold level that lies clear of the other bands, so no split-off energy is given."]}, "run_times": {"this_property": ["r²SCAN single point, 2 runs (12 atoms): 10 s (36 k-points) and 24 s (144 k-points) on 4 vCPUs (Intel Xeon).", "r²SCAN single point with band energies (12 atoms, 36 k-points, bands at 99 k-points): 10 s on 16 vCPUs (Intel Xeon).", "r²SCAN single point with band energies, 2 runs (12 atoms, 36 k-points): 10 s (bands at 15 k-points) and 25 s (bands at 16 k-points) on 4 vCPUs (Intel Xeon).", "r²SCAN+SOC single point with band energies (12 atoms, 36 k-points, with a search for the band edges over many further k-points): 24 s on 16 vCPUs (Intel Xeon).", "Together these used 14 vCPU-minutes."]}}